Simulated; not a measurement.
{"formula": "BiFeO3", "space_group": "R-3c", "property": "band gap", "method": {"name": "HSE06, without phonons or spin–orbit coupling, but for the values that name the coupling", "program": "dft", "known_error": "In our tests on 44 magnetic insulators of 3d metals, HSE06 missed the measured gap, mostly an edge of absorption, by 0.7 eV on average, and was usually too wide."}, "notes": ["Excitations within a partly filled d shell can absorb light far below this gap.", "That is with the moments along c, and is only an estimate, since a magnet's band edges may be other states in the two methods.", "Coordinates of k are in the reciprocal axes of the conventional cell.", "The remaining notes are on the crystal's structure and ground state.", "r²SCAN+U can choose the wrong magnetic order, or give one to a crystal that really has none."], "values": {"band_gap_eV": 2.68, "gap_type": "direct", "valence_top_at": "zone-boundary point k = (0, 0, 1.5)", "conduction_bottom_at": "zone-boundary point k = (0, 0, 1.5)", "least_direct_gap_eV": 2.68, "band_gap_with_spin_orbit_eV": 2.47, "sizes_of_the_largest_moments_within_atomic_spheres_μB": {"Fe": 3.99}}, "measured": ["Measured on FeBiO3 (R3c): ordered moment 3.9 μB (for Fe, give or take 0.2, including the spin that spreads onto neighbouring oxygen, at 5 K, by inelastic neutron scattering, on a single crystal)."], "structure": {"cell": {"a": 5.582, "c": 13.308}, "sites": [["Bi", "6a", 0, 0, 0.25], ["Fe", "6b", 0, 0, 0], ["O", "18e", 0.4163, 0, 0.25]], "relaxed_in": "r²SCAN+U (U = 2.5 eV on Fe)", "starting_structure": "a calculated one from the Open Quantum Materials Database"}, "ground_state": {"method": "r²SCAN+U", "program": "dft", "energy_above_hull_meV_per_atom": 65, "band_gap_eV": 2.06, "band_gap_with_spin_orbit_eV": 1.84, "magnetic_order": "antiferromagnetic"}, "notes_on_the_results": {"notes": ["The gap with spin–orbit coupling is HSE06's, less the 0.21 eV that the coupling takes from the gap in r²SCAN+U on this structure.", "The remaining notes are on the crystal's structure and ground state.", "Another structure of this formula, a measured one (COD 2102909) in space group R3c, lies 62 meV per atom below the crystal."]}, "run_times": {"this_property": ["HSE06 single point with band energies (10 atoms, 4×4×4 k-mesh, bands at 2 k-points, spin-polarised): 26 s on 16 vCPUs (AMD EPYC)."]}}